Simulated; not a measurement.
{"formula": "NdPO4", "space_group": "P6_222", "property": "surface energy and band edges", "of": {"face": "(1 0 -1 0)", "terminations": ["2 O, with NdP at 0.85 Å beneath it as cut", "2 O, with 2 O at 0.84 Å and Nd2P2 at 1.18 Å beneath it as cut"]}, "method": {"name": "r²SCAN on a slab, with HSE06 for the band edges that are marked so", "program": "our DFT code", "known_error": "In our tests on ten faces, ionisation energies were on average 0.4 eV off in HSE06 and 0.8 in r²SCAN, and up to 1.1 and 1.7 too low (MgO), and seven faces' affinities 0.3 and 0.4 eV off on average, and up to 0.9 and 1.2; the surface energy is untested."}, "notes": ["The band edges are the crystal's own, and leave out the face's states in the gap, which either side may hold.", "The cut breaks 8.8 Nd–O (2.42 Å) bonds per nm², for the two new faces together.", "The slab's two sides differ, so its energy and stress are their means, and any pair of numbers is in the order of the terminations.", "The band edges leave out the 4f levels of Nd, which may really lie in the gap and set the ionisation energy or the affinity.", "The slab is bare and stoichiometric. A learned potential (PET-OMat) chose its cut and starting positions, from which r²SCAN relaxed it, with its middle held. A reconstruction may have been missed.", "The remaining notes are on the crystal's structure and ground state.", "A real form can lie above another if it is made at high pressure or temperature. DFT can also misrank two forms, as r²SCAN puts rutile above anatase, and hcp Co above bcc.", "Nd is calculated as trivalent, with its 4f electrons held in the core, so their moment and levels are left out. Its PAW file is pslibrary's, regenerated with an added f projector that was set by agreement with VASP.", "The gap in r²SCAN is usually too narrow, but the 4f levels that are left out, above all Pr's and Tb's, can really lie inside a wide gap, and make the real one narrower still."], "values": {"mean_surface_energy_J_per_m2": 0.62, "ionisation_energy_eV": [7.77, 7.79], "electron_affinity_eV": [1.8, 1.82], "ionisation_energy_hse06_eV": [8.61, 8.62], "electron_affinity_hse06_eV": [1.59, 1.6], "filled_surface_states_above_valence_top_eV": 0.42, "empty_surface_states_below_conduction_bottom_eV": 0.14, "mean_tensile_surface_stress_averaged_over_directions_N_per_m": 1.2, "outer_atoms_move_out_from_slab_middle_A": [{"O": 0.01}, {"O": -0.04}]}, "structure": {"cell": {"a": 7.13, "c": 6.357}, "sites": [["Nd", "3c", 0.5, 0, 0], ["P", "3d", 0.5, 0, 0.5], ["O", "12k", 0.137, 0.4464, 0.3152]], "relaxed_in": "r²SCAN", "starting_structure": "a calculated one from the Materials Project", "slab": {"atoms": 54, "thickness_A": 18.5, "surface_cell": {"a": 6.36, "b": 7.13, "gamma": 90.0}}}, "ground_state": {"method": "r²SCAN", "program": "our DFT code", "energy_above_hull_meV_per_atom": 35, "magnetic_order_without_4f_moments": "none"}, "notes_on_the_results": {"notes": ["The remaining notes are on the crystal's structure and ground state.", "The crystal lies 35 meV per atom above another structure of this formula, a measured one (COD 9001650) in space group P2_1/c."]}, "run_times": {"this_property": ["The learned potential PET-OMat, first guess at the structure, which DFT may not use (18 atoms): 9 s on 4 vCPUs (AMD EPYC).", "The learned potential PET-OMat, screening and relaxations of candidate slabs, 3 runs (at most 128 atoms): from 2.3 min (1 face) to 9.3 min (13 faces) on 16 vCPUs, summing to 15 min.", "Our DFT code, r²SCAN single point, 9 runs (cell with vacuum): from 14 s (54 atoms, 12 k-points) to 3.1 min (144 atoms, 8 k-points) on 16 vCPUs, summing to 7.8 min.", "Our DFT code, r²SCAN single point, 5 runs: from 20 s (18 atoms, 48 k-points) to 32 s (18 atoms, 88 k-points) on 4 vCPUs (Intel Xeon), summing to 2.3 min.", "Our DFT code, r²SCAN relaxation in a fixed cell, 6 runs (cell with vacuum): from 13 s (36 atoms, 9 k-points, 6 steps) to 2.2 min (144 atoms, 3 k-points, 7 steps) on 16 vCPUs, summing to 5.8 min.", "Our DFT code, r²SCAN single point with band energies, 3 runs (cell with vacuum): from 43 s (54 atoms, 12 k-points, bands at 20 k-points) to 7.2 min (144 atoms, 8 k-points, bands at 11 k-points) on 16 vCPUs, summing to 9.0 min.", "Our DFT code, r²SCAN single point with band energies, 2 runs (18 atoms, bands at 1 k-point): 14 s (3×3×3 k-mesh) and 17 s (36 k-points) on 4 vCPUs (Intel Xeon).", "Our DFT code, HSE06 single point with band energies (18 atoms, 3×3×3 k-mesh, bands at 2 k-points): 32 s on 16 vCPUs (AMD EPYC).", "Our DFT code, HSE06 single point, 3 runs (cell with vacuum): from 2.9 min (36 atoms, 4 k-points) to 58 min (90 atoms, 2 k-points) on 16 vCPUs, summing to 66 min.", "Together these used 28 vCPU-hours.", "These runs were for 3 cuts of its faces together."]}}